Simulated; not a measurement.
{"formula": "Ba3SrNb2O9", "space_group": "P6_3/mmc", "property": "refractive index and optical absorption", "method": {"name": "r²SCAN by independent particles, moved to HSE06's gap, without excitons, local fields, phonons or spin–orbit coupling", "program": "dft", "known_error": "In our tests on 54 crystals with direct gaps over 1.2 eV, it missed the refractive index measured below the gap by 3% on average, while Abbe numbers were about a quarter too high, and absorption near the edge was often only half the measured."}, "notes": ["The onsets share the error of HSE06's gap. In our tests on 35 oxides of early transition metals to which it gave over 4 eV, HSE06's gap was always wider than the measured one, mostly an edge of absorption, by 1.0 eV on average.", "The remaining notes are on the crystal's structure and ground state.", "A real form can lie above another if it is made at high pressure or temperature. DFT can also misrank two forms, as r²SCAN puts rutile above anatase, and hcp Co above bcc.", "In a wide-gap oxide of Ti, V, Nb, Ta, Mo or W, the gap in r²SCAN is typically 0 to 15% below the measured edge of absorption, by our tests."], "values": {"refractive_index_at_long_wavelengths": 1.96, "electronic_permittivity": 3.85, "refractive_index_at_589_nm": 2.0, "refractive_index_at_589_nm_by_polarisation": {"across c": 2.02, "along c": 1.96}, "birefringence_at_long_wavelengths": 0.059, "birefringence_at_589_nm": 0.065, "abbe_number": 35, "onset_of_direct_absorption_at_1_per_μm_eV": 5.17, "onset_above_band_gap_eV": 0.2, "onset_of_direct_absorption_at_10_per_μm_eV": 5.8, "direct_absorption_at_589_nm_per_μm": 0, "efficiency_of_an_ideal_solar_cell_0.5_μm_thick_by_direct_absorption_percent": 0.0}, "structure": {"cell": {"a": 6.022, "c": 15.871}, "sites": [["Ba", "2b", 0, 0, 0.25], ["Ba", "4f", "1/3", "2/3", 0.1257], ["Sr", "2a", 0, 0, 0], ["Nb", "4f", "1/3", "2/3", 0.6559], ["O", "6h", 0.5167, 0.0334, 0.25], ["O", "12k", 0.1728, 0.3456, 0.6026]], "relaxed_in": "r²SCAN", "starting_structure": "a calculated one from the Materials Project"}, "ground_state": {"method": "r²SCAN", "program": "dft", "energy_above_hull_meV_per_atom": 13, "magnetic_order": "none"}, "notes_on_the_results": {"notes": ["Every transition is moved up by 1.03 eV, which makes the least direct gap 4.96 eV, as in HSE06. That is also its band gap.", "The transition across r²SCAN's least direct gap, at Γ, is forbidden or nearly so: its Kane energy 2|p|²/m is under 0.01 eV. The first transition at that point whose mean Kane energy is 1 eV or more lies 0.84 eV higher.", "Some polarisation reaches 1 per μm at 5.16 eV, and at 5.35 eV all of them do, a spread of 0.19 eV. By axis, it is first reached at 5.16 eV across c and 5.35 eV along c.", "Up to 12 eV, the mean ε₂, smoothed, has 5 peaks, of which the lowest in energy and the most prominent are 4.2 at 6.1 eV, 4.6 at 7.5 eV, 5.4 at 8.8 eV and 5.6 at 10.3 eV.", "The remaining notes are on the crystal's structure and ground state.", "The crystal lies 13 meV per atom above another structure of this formula, a measured one (COD 2020161) in space group P6_3/m."]}, "run_times": {"this_property": ["HSE06 single point with band energies (30 atoms, 18 k-points, bands at 3 k-points): 44 s on 16 vCPUs (AMD EPYC).", "r²SCAN single point with independent-particle optics, 2 runs (30 atoms, 50 k-points): 39 s (1 k-point for the optics, 116 empty bands) and 20 min (161 empty bands) on 4 vCPUs (AMD EPYC).", "Together these used 95 vCPU-minutes."]}}